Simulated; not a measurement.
{"formula": "Sb", "space_group": "R-3m", "property": "sound speeds, the Debye temperature, and rough estimates of the thermal conductivity", "method": {"name": "Christoffel's equation for sound, starting from the crystal as relaxed in LDA", "program": "dft", "run_in": "LDA", "by_quantity": ["Debye temperature, longitudinal speed of sound, transverse speed of sound: LDA, from the elastic constants"], "in_general": "The elastic constants, from strained cells in the ground state's own method, give the speeds and the Debye temperature. Cahill's model gives the conductivity of a glass, and Slack's formula a rough one for the crystal, with no scattering calculated and the anharmonicity guessed from Poisson's ratio. In our test on 51 measured crystals, with r²SCAN's elastic constants, Slack's was typically off by a factor of 2.6, either way. The ground state's own program gives the stresses. Our own scripts fit the elastic constants to them, and apply the published formulas."}, "structure": {"cell": {"a": 4.293, "c": 10.952}, "sites": [["Sb", "6c", 0, 0, 0.2361]], "relaxed_in": "LDA", "starting_structure": "a measured one from the Crystallography Open Database"}, "values": {"longitudinal_sound_speed_of_a_polycrystal_in_km/s": 3.65, "shear_sound_speed_of_a_polycrystal_in_km/s": 2.18, "Debye_mean_of_the_sound_speeds_in_km/s": 2.3, "highest_sound_speed_in_any_direction_in_km/s": 4.57, "lowest_sound_speed_in_any_direction_in_km/s": 1.61, "acoustic_impedance_of_a_polycrystal_in_MRayl": 25.3, "Debye_temperature_from_the_elastic_constants_in_K": 222, "least_lattice_thermal_conductivity_at_300_K_by_Cahill's_model_in_W/(m_K)": 0.45, "lattice_thermal_conductivity_at_300_K_by_Slack's_formula_in_W/(m_K)": null}, "notes_on_the_results": {"notes": ["Sound, from the elastic constants by the DFT code's LDA: in a polycrystal 3.65 km/s lengthwise and 2.18 in shear, from a bulk modulus of 48.5 GPa, a shear modulus of 33.0 GPa and a density of 6.94 g/cm³. Its acoustic impedance is 25.3 MRayl.", "The three waves' speeds in km/s are 4.00, 3.17 and 1.61 along a; 2.91, 2.56 and 2.56 along c. Over all directions they range from 1.61 to 4.57.", "Debye temperature: 222 K, from a mean speed of 2.30 km/s, which is over the single crystal's directions and weights the slowest waves most.", "Cahill's model gives 0.45 W/(m K) at 300 K for the conductivity that its lattice would have as a glass, which is roughly the least that it could have.", "In LDA it is a metal, whose electrons carry and scatter heat, so Slack's estimate is left out."]}, "run_times": {"this_calculation": ["LDA relaxation in a fixed cell for the elastic constants, 4 runs (2 atoms, 19×19×19 k-mesh): from 27 s (4 steps) to 55 s (5 steps) on 16 vCPUs (Intel Xeon), summing to 2.8 min."]}}